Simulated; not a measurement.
{"material": "amorphous Mg₀.₈Si₀.₂O₀.₈₇N₀.₂₂ on GaN", "family": "amorphous insulators on GaN and silicon carbide", "design": {"channel": "GaN", "host": "Mg", "guest": "Si", "share": 0.2, "nitrogen": 0.2}, "what": "one periodic stack of amorphous Mg₀.₈Si₀.₂O₀.₈₇N₀.₂₂ and GaN(0001), with two interfaces", "formula": "Ga120Mg53H18N136O64Si13", "method": "Quenched from the melt with the learned potential PET-MAD, and partly relaxed in r²SCAN with the channel's inner planes held. The barriers use this stack's line-up, HSE06 edges for the channel, and dielectric-dependent PBE0 edges for the vibrating glass. The channel is two mirrored halves, whose backs are capped with hydrogen and face each other across a gap.", "check_against_measurements": {"summary": "Barriers for holes were compared with 18 photoemission values from three groups, mostly of simple oxides on GaN. A change of insulator within one group's values was 0.63 eV off, against 1.03 eV for predicting no change, but among the metal oxides alone it was hardly better than predicting no change. Barriers for electrons failed the same check (1.6 eV off, no better than no change), and oxynitrides, the interface's own dipole and the other properties are unchecked.", "properties": {"barrier for holes": {"bar": "missed, with an error in a change of 0.63 eV, where 0.5 was allowed and predicting no change gives 1.03", "least_change_taken_as_resolved": "0.65 eV"}}, "failed": {"barrier for electrons": "an error in a change of 1.63 eV, against a bar of 0.50 and 1.60 for predicting no change"}}, "known_limit": "Against 12 measured cases on GaN and SiC, ten of this method's conduction edges were within about 0.8 eV, as often high as low. MgO's was about 3 eV too low, and that of an oxide of Al and Ti 1.5 eV too high. So a change in the barrier for electrons between insulators was no better than predicting none.", "caveats": ["By our own rule, a cell is partly crystallised if its cations' strongest Bragg peak is over half a perfect crystal's. Glassy ones have 0.15 to 0.4 of it, and some lie between.", "The hybrid's gaps of these glasses can miss those of real films by about 2 eV either way. Silica's is 9.9 eV against a measured 8.9 (Afanas'ev and Stesmans, 2000), and MgO's barriers on GaN are 2.3 eV for holes and 0.1 for electrons, against a measured 1.2 and 2.8 (Supardan and colleagues, 2019)."], "why_null": "On GaN, this method put the conduction edge about 3 eV too low for MgO, and 1.5 eV too high for an oxide of Al and Ti, so it gives no barrier for electrons for insulators like those.", "against_photoemission": "This very pair wasn't compared. In the check's MgO on GaN, the insulator's conduction edge over the channel's valence edge is 2.91 eV below one group's measured value, and the barrier for holes is 1.12 eV above one group's measured value. Nitrogen moves the valence edge, and this design may miss by another amount.", "quench_ps": 13.8, "partly_crystallised": false, "strongest_bragg_peak_of_the_cations": 0.185, "barriers_ev": {"electrons": null, "holes": 0.421}, "r2scan_gap_at_one_k_point_ev": 1.643, "largest_force_left_ev_angstrom": 0.146, "structure_from_learned_potential": {"lattice_angstrom": [[9.567, 5.524, 0.0], [-9.567, 5.524, 0.0], [0.0, 0.0, 47.091]], "sites_fractional": [["Ga", 0.9984, 0.4998, 0.5932], ["Ga", 0.166, 0.8342, 0.5969], ["Ga", 0.0001, 0.0002, 0.5977], ["Ga", 0.1671, 0.3308, 0.5946], ["Ga", 0.3336, 0.6637, 0.5923], ["Ga", 0.3369, 0.1651, 0.5975], ["Ga", 0.499, 0.498, 0.5938], ["Ga", 0.6671, 0.8382, 0.5957], ["Ga", 0.4955, 0.9972, 0.5957], ["Ga", 0.6676, 0.3385, 0.5999], ["Ga", 0.8352, 0.6697, 0.5945], ["Ga", 0.8318, 0.1654, 0.5953], ["N", 0.1665, 0.6643, 0.5817], ["N", 0.3328, 0.9985, 0.5815], ["N", 0.1686, 0.1654, 0.582], ["N", 0.3346, 0.498, 0.5806], ["N", 0.4995, 0.833, 0.5818], ["N", 0.5049, 0.3354, 0.5828], ["N", 0.6662, 0.6684, 0.5833], ["N", 0.8323, 0.0007, 0.5819], ["N", 0.6645, 0.1701, 0.5841], ["N", 0.8308, 0.5001, 0.5825], ["N", 0.9987, 0.8333, 0.5818], ["N", 0.9987, 0.3323, 0.582], ["Ga", 0.1665, 0.6674, 0.5402], ["Ga", 0.333, 1.0, 0.5408], ["Ga", 0.167, 0.1656, 0.5411], ["Ga", 0.3332, 0.499, 0.5396], ["Ga", 0.5006, 0.8342, 0.5402], ["Ga", 0.5005, 0.3323, 0.5411], ["Ga", 0.6668, 0.6673, 0.5407], ["Ga", 0.8342, 0.0003, 0.5407], ["Ga", 0.6662, 0.1677, 0.5416], ["Ga", 0.8317, 0.4992, 0.5406], ["Ga", 0.0006, 0.8343, 0.5408], ["Ga", 1.0, 0.3327, 0.5403], ["N", 0.0, 0.5, 0.5271], ["N", 0.1667, 0.8333, 0.5271], ["N", 0.0, 0.0, 0.5271], ["N", 0.1667, 0.3333, 0.5271], ["N", 0.3333, 0.6667, 0.5271], ["N", 0.3333, 0.1667, 0.5271], ["N", 0.5, 0.5, 0.5271], ["N", 0.6667, 0.8333, 0.5271], ["N", 0.5, 0.0, 0.5271], ["N", 0.6667, 0.3333, 0.5271], ["N", 0.8333, 0.6667, 0.5271], ["N", 0.8333, 0.1667, 0.5271], ["Ga", 0.0, 0.5, 0.4855], ["Ga", 0.1667, 0.8333, 0.4855], ["Ga", 0.0, 0.0, 0.4855], ["Ga", 0.1667, 0.3333, 0.4855], ["Ga", 0.3333, 0.6667, 0.4855], ["Ga", 0.3333, 0.1667, 0.4855], ["Ga", 0.5, 0.5, 0.4855], ["Ga", 0.6667, 0.8333, 0.4855], ["Ga", 0.5, 0.0, 0.4855], ["Ga", 0.6667, 0.3333, 0.4855], ["Ga", 0.8333, 0.6667, 0.4855], ["Ga", 0.8333, 0.1667, 0.4855], ["N", 0.1667, 0.6667, 0.4719], ["N", 0.3333, 1.0, 0.4719], ["N", 0.1667, 0.1667, 0.4719], ["N", 0.3333, 0.5, 0.4719], ["N", 0.5, 0.8333, 0.4719], ["N", 0.5, 0.3333, 0.4719], ["N", 0.6667, 0.6667, 0.4719], ["N", 0.8333, 1.0, 0.4719], ["N", 0.6667, 0.1667, 0.4719], ["N", 0.8333, 0.5, 0.4719], ["N", 0.0, 0.8333, 0.4719], ["N", 1.0, 0.3333, 0.4719], ["Ga", 0.1667, 0.6667, 0.4304], ["Ga", 0.3333, 1.0, 0.4304], ["Ga", 0.1667, 0.1667, 0.4304], ["Ga", 0.3333, 0.5, 0.4304], ["Ga", 0.5, 0.8333, 0.4304], ["Ga", 0.5, 0.3333, 0.4304], ["Ga", 0.6667, 0.6667, 0.4304], ["Ga", 0.8333, 1.0, 0.4304], ["Ga", 0.6667, 0.1667, 0.4304], ["Ga", 0.8333, 0.5, 0.4304], ["Ga", 0.0, 0.8333, 0.4304], ["Ga", 1.0, 0.3333, 0.4304], ["N", 0.0, 0.5, 0.4168], ["N", 0.1667, 0.8333, 0.4168], ["N", 0.0, 0.0, 0.4168], ["N", 0.1667, 0.3333, 0.4168], ["N", 0.3333, 0.6667, 0.4168], ["N", 0.3333, 0.1667, 0.4168], ["N", 0.5, 0.5, 0.4168], ["N", 0.6667, 0.8333, 0.4168], ["N", 0.5, 0.0, 0.4168], ["N", 0.6667, 0.3333, 0.4168], ["N", 0.8333, 0.6667, 0.4168], ["N", 0.8333, 0.1667, 0.4168], ["Ga", 0.0, 0.5, 0.3752], ["Ga", 0.1667, 0.8333, 0.3752], ["Ga", 0.0, 0.0, 0.3752], ["Ga", 0.1667, 0.3333, 0.3752], ["Ga", 0.3333, 0.6667, 0.3752], ["Ga", 0.3333, 0.1667, 0.3752], ["Ga", 0.5, 0.5, 0.3752], ["Ga", 0.6667, 0.8333, 0.3752], ["Ga", 0.5, 0.0, 0.3752], ["Ga", 0.6667, 0.3333, 0.3752], ["Ga", 0.8333, 0.6667, 0.3752], ["Ga", 0.8333, 0.1667, 0.3752], ["N", 0.1667, 0.6667, 0.3616], ["N", 0.3333, 1.0, 0.3616], ["N", 0.1667, 0.1667, 0.3616], ["N", 0.3333, 0.5, 0.3616], ["N", 0.5, 0.8333, 0.3616], ["N", 0.5, 0.3333, 0.3616], ["N", 0.6667, 0.6667, 0.3616], ["N", 0.8333, 1.0, 0.3616], ["N", 0.6667, 0.1667, 0.3616], ["N", 0.8333, 0.5, 0.3616], ["N", 0.0, 0.8333, 0.3616], ["N", 1.0, 0.3333, 0.3616], ["H", 0.3333, 1.0, 0.34], ["H", 0.1667, 0.1667, 0.34], ["H", 0.3333, 0.5, 0.34], ["H", 0.5, 0.8333, 0.34], ["H", 0.6667, 0.6667, 0.34], ["H", 0.6667, 0.1667, 0.34], ["H", 0.8333, 0.5, 0.34], ["H", 0.0, 0.8333, 0.34], ["H", 1.0, 0.3333, 0.34], ["Ga", 0.9978, 0.4991, 0.998], ["Ga", 0.1708, 0.8344, 0.9972], ["Ga", 0.9993, 0.999, 0.9997], ["Ga", 0.1662, 0.3365, 0.001], ["Ga", 0.3313, 0.6661, 0.0023], ["Ga", 0.3309, 0.1624, 0.9983], ["Ga", 0.5028, 0.5029, 0.0024], ["Ga", 0.6665, 0.8306, 0.0031], ["Ga", 0.4966, 0.9947, 0.9957], ["Ga", 0.6658, 0.331, 0.0025], ["Ga", 0.8343, 0.667, 0.0011], ["Ga", 0.8274, 0.1625, 0.9996], ["N", 0.1635, 0.6668, 0.0137], ["N", 0.334, 0.9987, 0.0128], ["N", 0.1666, 0.1684, 0.0128], ["N", 0.3345, 0.4998, 0.0141], ["N", 0.4993, 0.8318, 0.0138], ["N", 0.4971, 0.3323, 0.0136], ["N", 0.6698, 0.666, 0.0153], ["N", 0.8329, 0.9994, 0.014], ["N", 0.6621, 0.1612, 0.0135], ["N", 0.8339, 0.5011, 0.0136], ["N", 0.0022, 0.8325, 0.0124], ["N", 0.9952, 0.3304, 0.0134], ["Ga", 0.1654, 0.6671, 0.0548], ["Ga", 0.3338, 0.9995, 0.0541], ["Ga", 0.1673, 0.167, 0.0547], ["Ga", 0.3332, 0.4999, 0.0557], ["Ga", 0.4997, 0.8343, 0.0552], ["Ga", 0.4989, 0.3323, 0.0552], ["Ga", 0.6675, 0.6666, 0.0563], ["Ga", 0.8342, 0.0009, 0.0553], ["Ga", 0.6656, 0.1645, 0.0548], ["Ga", 0.8344, 0.5004, 0.0552], ["Ga", 0.0015, 0.8336, 0.0546], ["Ga", 0.9988, 0.333, 0.0548], ["N", 0.0, 0.5, 0.0687], ["N", 0.1667, 0.8333, 0.0687], ["N", 0.0, 0.0, 0.0687], ["N", 0.1667, 0.3333, 0.0687], ["N", 0.3333, 0.6667, 0.0687], ["N", 0.3333, 0.1667, 0.0687], ["N", 0.5, 0.5, 0.0687], ["N", 0.6667, 0.8333, 0.0687], ["N", 0.5, 0.0, 0.0687], ["N", 0.6667, 0.3333, 0.0687], ["N", 0.8333, 0.6667, 0.0687], ["N", 0.8333, 0.1667, 0.0687], ["Ga", 0.0, 0.5, 0.1103], ["Ga", 0.1667, 0.8333, 0.1103], ["Ga", 0.0, 0.0, 0.1103], ["Ga", 0.1667, 0.3333, 0.1103], ["Ga", 0.3333, 0.6667, 0.1103], ["Ga", 0.3333, 0.1667, 0.1103], ["Ga", 0.5, 0.5, 0.1103], ["Ga", 0.6667, 0.8333, 0.1103], ["Ga", 0.5, 0.0, 0.1103], ["Ga", 0.6667, 0.3333, 0.1103], ["Ga", 0.8333, 0.6667, 0.1103], ["Ga", 0.8333, 0.1667, 0.1103], ["N", 0.1667, 0.6667, 0.1239], ["N", 0.3333, 1.0, 0.1239], ["N", 0.1667, 0.1667, 0.1239], ["N", 0.3333, 0.5, 0.1239], ["N", 0.5, 0.8333, 0.1239], ["N", 0.5, 0.3333, 0.1239], ["N", 0.6667, 0.6667, 0.1239], ["N", 0.8333, 1.0, 0.1239], ["N", 0.6667, 0.1667, 0.1239], ["N", 0.8333, 0.5, 0.1239], ["N", 0.0, 0.8333, 0.1239], ["N", 1.0, 0.3333, 0.1239], ["Ga", 0.1667, 0.6667, 0.1655], ["Ga", 0.3333, 1.0, 0.1655], ["Ga", 0.1667, 0.1667, 0.1655], ["Ga", 0.3333, 0.5, 0.1655], ["Ga", 0.5, 0.8333, 0.1655], ["Ga", 0.5, 0.3333, 0.1655], ["Ga", 0.6667, 0.6667, 0.1655], ["Ga", 0.8333, 1.0, 0.1655], ["Ga", 0.6667, 0.1667, 0.1655], ["Ga", 0.8333, 0.5, 0.1655], ["Ga", 0.0, 0.8333, 0.1655], ["Ga", 1.0, 0.3333, 0.1655], ["N", 0.0, 0.5, 0.1791], ["N", 0.1667, 0.8333, 0.1791], ["N", 0.0, 0.0, 0.1791], ["N", 0.1667, 0.3333, 0.1791], ["N", 0.3333, 0.6667, 0.1791], ["N", 0.3333, 0.1667, 0.1791], ["N", 0.5, 0.5, 0.1791], ["N", 0.6667, 0.8333, 0.1791], ["N", 0.5, 0.0, 0.1791], ["N", 0.6667, 0.3333, 0.1791], ["N", 0.8333, 0.6667, 0.1791], ["N", 0.8333, 0.1667, 0.1791], ["Ga", 0.0, 0.5, 0.2206], ["Ga", 0.1667, 0.8333, 0.2206], ["Ga", 0.0, 0.0, 0.2206], ["Ga", 0.1667, 0.3333, 0.2206], ["Ga", 0.3333, 0.6667, 0.2206], ["Ga", 0.3333, 0.1667, 0.2206], ["Ga", 0.5, 0.5, 0.2206], ["Ga", 0.6667, 0.8333, 0.2206], ["Ga", 0.5, 0.0, 0.2206], ["Ga", 0.6667, 0.3333, 0.2206], ["Ga", 0.8333, 0.6667, 0.2206], ["Ga", 0.8333, 0.1667, 0.2206], ["N", 0.1667, 0.6667, 0.2342], ["N", 0.3333, 1.0, 0.2342], ["N", 0.1667, 0.1667, 0.2342], ["N", 0.3333, 0.5, 0.2342], ["N", 0.5, 0.8333, 0.2342], ["N", 0.5, 0.3333, 0.2342], ["N", 0.6667, 0.6667, 0.2342], ["N", 0.8333, 1.0, 0.2342], ["N", 0.6667, 0.1667, 0.2342], ["N", 0.8333, 0.5, 0.2342], ["N", 0.0, 0.8333, 0.2342], ["N", 1.0, 0.3333, 0.2342], ["H", 0.3333, 1.0, 0.2559], ["H", 0.1667, 0.1667, 0.2559], ["H", 0.3333, 0.5, 0.2559], ["H", 0.5, 0.8333, 0.2559], ["H", 0.6667, 0.6667, 0.2559], ["H", 0.6667, 0.1667, 0.2559], ["H", 0.8333, 0.5, 0.2559], ["H", 0.0, 0.8333, 0.2559], ["H", 1.0, 0.3333, 0.2559], ["O", 0.8289, 0.1673, 0.6352], ["Mg", 0.6578, 0.1565, 0.6508], ["Mg", 0.4793, 0.3417, 0.8349], ["O", 0.9378, 0.7107, 0.794], ["Mg", 0.483, 0.8178, 0.6562], ["O", 0.337, 0.6392, 0.6333], ["O", 0.6099, 0.173, 0.9039], ["Si", 0.0841, 0.8497, 0.8045], ["O", 0.3764, 0.8968, 0.8364], ["O", 0.0345, 0.187, 0.9095], ["O", 0.5113, 0.6234, 0.7446], ["O", 0.6182, 0.0988, 0.846], ["O", 0.3861, 0.2048, 0.9024], ["Mg", 0.7268, 0.1201, 0.7686], ["Mg", 0.204, 0.0884, 0.8275], ["N", 0.3523, 0.1695, 0.6366], ["Mg", 0.9878, 0.5245, 0.8619], ["O", 0.3497, 0.8851, 0.9016], ["Mg", 0.64, 0.7046, 0.8319], ["Mg", 0.6655, 0.9464, 0.942], ["Si", 0.849, 0.5175, 0.6501], ["O", 0.8198, 0.6701, 0.9577], ["Mg", 0.9671, 0.7039, 0.7154], ["Si", 0.6628, 0.7921, 0.8872], ["O", 0.1899, 0.6409, 0.8564], ["O", 0.6696, 0.8013, 0.9637], ["O", 0.3008, 0.6428, 0.9633], ["N", 0.6833, 0.2401, 0.7389], ["Mg", 0.668, 0.6606, 0.7211], ["O", 0.6425, 0.4189, 0.9162], ["Mg", 0.5197, 0.2108, 0.7749], ["N", 0.0057, 0.5036, 0.9577], ["O", 0.5385, 0.0433, 0.7897], ["O", 0.4836, 0.5054, 0.6364], ["N", 0.293, 0.7165, 0.6858], ["O", 0.7189, 0.9618, 0.75], ["O", 0.0837, 0.0897, 0.7299], ["Mg", 0.3004, 0.5257, 0.769], ["Mg", 0.8794, 0.8638, 0.7761], ["Mg", 0.9994, 0.169, 0.9487], ["Si", 0.172, 0.2945, 0.8449], ["Mg", 0.2316, 0.8305, 0.8677], ["O", 0.1099, 0.8741, 0.8397], ["Mg", 0.9962, 0.328, 0.6515], ["O", 0.497, 0.9848, 0.6355], ["Mg", 0.2403, 0.0717, 0.7101], ["Mg", 0.7188, 0.5675, 0.8859], ["O", 0.6657, 0.4231, 0.7731], ["O", 0.9325, 0.592, 0.6794], ["N", 0.0881, 0.9932, 0.7914], ["Si", 0.9838, 0.3791, 0.8073], ["O", 0.7772, 0.7893, 0.8636], ["Mg", 0.504, 0.347, 0.9485], ["Mg", 0.1724, 0.6636, 0.6501], ["Mg", 0.1772, 0.1673, 0.6472], ["Si", 0.669, 0.6695, 0.9475], ["N", 0.6612, 0.6811, 0.9126], ["O", 0.6443, 0.0684, 0.6884], ["O", 0.0473, 0.9012, 0.6935], ["O", 0.5398, 0.5268, 0.9623], ["O", 0.1526, 0.3619, 0.961], ["Mg", 0.0207, 0.8611, 0.9413], ["Mg", 0.5797, 0.7942, 0.7689], ["O", 0.981, 0.4988, 0.6345], ["O", 0.5204, 0.7122, 0.8662], ["Si", 0.7419, 0.4161, 0.7419], ["Mg", 0.181, 0.3362, 0.7034], ["Mg", 0.5151, 0.0897, 0.7181], ["O", 0.1993, 0.8109, 0.7915], ["O", 0.8571, 0.989, 0.6945], ["O", 0.8242, 0.6509, 0.6372], ["N", 0.1803, 0.3503, 0.6348], ["Mg", 0.6579, 0.1746, 0.9456], ["Si", 0.959, 0.9553, 0.7129], ["O", 0.6714, 0.3374, 0.9635], ["O", 0.3583, 0.3671, 0.7657], ["O", 0.34, 0.9841, 0.6938], ["N", 0.9184, 0.5186, 0.7391], ["Si", 0.3268, 0.491, 0.6463], ["Si", 0.1571, 0.5093, 0.9496], ["Mg", 0.5387, 0.9861, 0.884], ["Mg", 0.2557, 0.687, 0.8162], ["Mg", 0.9706, 0.8285, 0.8724], ["O", 0.5967, 0.7346, 0.69], ["Mg", 0.3732, 0.8722, 0.7711], ["O", 0.1091, 0.1349, 0.8577], ["O", 0.811, 0.1376, 0.9593], ["Mg", 0.2115, 0.1572, 0.7659], ["O", 0.998, 0.0025, 0.9611], ["Mg", 0.6678, 0.925, 0.7103], ["O", 0.4368, 0.8862, 0.7313], ["Mg", 0.0565, 0.644, 0.7696], ["N", 0.1643, 0.8213, 0.6356], ["O", 0.2382, 0.4074, 0.8702], ["O", 0.1018, 0.9355, 0.9036], ["N", 0.8759, 0.421, 0.8252], ["N", 0.6918, 0.3654, 0.6437], ["Mg", 0.3303, 0.9893, 0.6503], ["O", 0.6516, 0.4709, 0.7205], ["O", 0.4295, 0.1547, 0.8181], ["Si", 0.4906, 0.0448, 0.8237], ["O", 0.3271, 0.2626, 0.6944], ["O", 0.9057, 0.3226, 0.8808], ["Mg", 0.4823, 0.3315, 0.6587], ["Si", 0.5531, 0.2788, 0.8964], ["Mg", 0.8062, 0.2269, 0.7068], ["O", 0.161, 0.7666, 0.7295], ["O", 0.6935, 0.7513, 0.7922], ["O", 0.201, 0.5418, 0.9159], ["Mg", 0.3218, 0.6089, 0.879], ["O", 0.3351, 0.4909, 0.6799], ["Mg", 0.4418, 0.3455, 0.7297], ["O", 0.6116, 0.5204, 0.8212], ["Mg", 0.558, 0.53, 0.7803], ["O", 0.3456, 0.1747, 0.9596], ["Mg", 0.6534, 0.6788, 0.653], ["O", 0.2073, 0.4905, 0.7316], ["O", 0.9127, 0.6312, 0.8799], ["Mg", 0.0851, 0.3699, 0.8965], ["N", 0.1183, 0.5125, 0.789], ["O", 0.0475, 0.3037, 0.8289], ["Mg", 0.0115, 0.8404, 0.6523], ["Mg", 0.8333, 0.0053, 0.6527], ["O", 0.3772, 0.1428, 0.7442], ["O", 0.659, 0.8391, 0.6356], ["Mg", 0.7505, 0.288, 0.8553], ["O", 0.1827, 0.8514, 0.9573], ["O", 0.8672, 0.8084, 0.7325], ["Mg", 0.8291, 0.4953, 0.9432], ["N", 0.5011, 0.9806, 0.9558], ["N", 0.9942, 0.9997, 0.637], ["Mg", 0.3259, 0.0285, 0.9316], ["Mg", 0.3271, 0.8031, 0.9404], ["Mg", 0.1704, 0.1337, 0.897], ["O", 0.4006, 0.7227, 0.7868], ["Mg", 0.0824, 0.5381, 0.7056], ["Mg", 0.7871, 0.5239, 0.8081], ["N", 0.9983, 0.3336, 0.6935], ["O", 0.9055, 0.2586, 0.7818], ["Si", 0.3002, 0.8318, 0.7092], ["N", 0.6918, 0.9494, 0.8986], ["Mg", 0.3933, 0.6278, 0.7102], ["Mg", 0.8646, 0.1251, 0.8876], ["O", 0.2933, 0.3002, 0.8245], ["O", 0.6049, 0.3496, 0.8651], ["Mg", 0.0182, 0.3943, 0.7522]]}, "structure_after_r2scan": {"lattice_angstrom": [[9.567, 5.524, 0.0], [-9.567, 5.524, 0.0], [0.0, 0.0, 47.091]], "sites_fractional": [["Ga", 0.9984, 0.5001, 0.5929], ["Ga", 0.1638, 0.8341, 0.5974], ["Ga", 0.0019, 0.003, 0.5991], ["Ga", 0.1658, 0.3294, 0.5957], ["Ga", 0.3338, 0.6633, 0.5932], ["Ga", 0.3332, 0.1645, 0.5988], ["Ga", 0.4977, 0.499, 0.5937], ["Ga", 0.6667, 0.839, 0.5959], ["Ga", 0.4921, 0.9951, 0.5958], ["Ga", 0.6688, 0.3371, 0.5985], ["Ga", 0.8339, 0.6697, 0.5944], ["Ga", 0.8298, 0.1635, 0.595], ["N", 0.1673, 0.6648, 0.582], ["N", 0.3309, 0.9992, 0.5818], ["N", 0.1683, 0.1661, 0.5822], ["N", 0.3329, 0.4975, 0.5809], ["N", 0.4984, 0.8321, 0.5819], ["N", 0.5034, 0.3354, 0.5832], ["N", 0.6651, 0.6686, 0.5832], ["N", 0.8328, 0.0002, 0.582], ["N", 0.6624, 0.1674, 0.5836], ["N", 0.8313, 0.5011, 0.582], ["N", 0.9972, 0.8341, 0.5821], ["N", 0.9977, 0.3319, 0.5822], ["Ga", 0.167, 0.6677, 0.5405], ["Ga", 0.3327, 0.0003, 0.5411], ["Ga", 0.167, 0.1657, 0.5414], ["Ga", 0.3327, 0.499, 0.5399], ["Ga", 0.5003, 0.834, 0.5404], ["Ga", 0.4999, 0.3321, 0.5413], ["Ga", 0.6668, 0.6675, 0.5407], ["Ga", 0.8345, 0.0001, 0.5409], ["Ga", 0.6657, 0.167, 0.5414], ["Ga", 0.832, 0.4997, 0.5404], ["Ga", 0.0005, 0.8347, 0.5411], ["Ga", 0.0001, 0.3325, 0.5406], ["N", 0.0, 0.5, 0.5271], ["N", 0.1667, 0.8333, 0.5271], ["N", 0.0, 0.0, 0.5271], ["N", 0.1667, 0.3333, 0.5271], ["N", 0.3333, 0.6667, 0.5271], ["N", 0.3333, 0.1667, 0.5271], ["N", 0.5, 0.5, 0.5271], ["N", 0.6667, 0.8333, 0.5271], ["N", 0.5, 0.0, 0.5271], ["N", 0.6667, 0.3333, 0.5271], ["N", 0.8333, 0.6667, 0.5271], ["N", 0.8333, 0.1667, 0.5271], ["Ga", 0.0, 0.5, 0.4855], ["Ga", 0.1667, 0.8333, 0.4855], ["Ga", 0.0, 0.0, 0.4855], ["Ga", 0.1667, 0.3333, 0.4855], ["Ga", 0.3333, 0.6667, 0.4855], ["Ga", 0.3333, 0.1667, 0.4855], ["Ga", 0.5, 0.5, 0.4855], ["Ga", 0.6667, 0.8333, 0.4855], ["Ga", 0.5, 0.0, 0.4855], ["Ga", 0.6667, 0.3333, 0.4855], ["Ga", 0.8333, 0.6667, 0.4855], ["Ga", 0.8333, 0.1667, 0.4855], ["N", 0.1667, 0.6667, 0.4719], ["N", 0.3333, 1.0, 0.4719], ["N", 0.1667, 0.1667, 0.4719], ["N", 0.3333, 0.5, 0.4719], ["N", 0.5, 0.8333, 0.4719], ["N", 0.5, 0.3333, 0.4719], ["N", 0.6667, 0.6667, 0.4719], ["N", 0.8333, 1.0, 0.4719], ["N", 0.6667, 0.1667, 0.4719], ["N", 0.8333, 0.5, 0.4719], ["N", 0.0, 0.8333, 0.4719], ["N", 1.0, 0.3333, 0.4719], ["Ga", 0.1667, 0.6667, 0.4304], ["Ga", 0.3333, 1.0, 0.4304], ["Ga", 0.1667, 0.1667, 0.4304], ["Ga", 0.3333, 0.5, 0.4304], ["Ga", 0.5, 0.8333, 0.4304], ["Ga", 0.5, 0.3333, 0.4304], ["Ga", 0.6667, 0.6667, 0.4304], ["Ga", 0.8333, 1.0, 0.4304], ["Ga", 0.6667, 0.1667, 0.4304], ["Ga", 0.8333, 0.5, 0.4304], ["Ga", 0.0, 0.8333, 0.4304], ["Ga", 1.0, 0.3333, 0.4304], ["N", 0.0, 0.5, 0.4168], ["N", 0.1667, 0.8333, 0.4168], ["N", 0.0, 0.0, 0.4168], ["N", 0.1667, 0.3333, 0.4168], ["N", 0.3333, 0.6667, 0.4168], ["N", 0.3333, 0.1667, 0.4168], ["N", 0.5, 0.5, 0.4168], ["N", 0.6667, 0.8333, 0.4168], ["N", 0.5, 0.0, 0.4168], ["N", 0.6667, 0.3333, 0.4168], ["N", 0.8333, 0.6667, 0.4168], ["N", 0.8333, 0.1667, 0.4168], ["Ga", 0.0, 0.5, 0.3752], ["Ga", 0.1667, 0.8333, 0.3752], ["Ga", 0.0, 0.0, 0.3752], ["Ga", 0.1667, 0.3333, 0.3752], ["Ga", 0.3333, 0.6667, 0.3752], ["Ga", 0.3333, 0.1667, 0.3752], ["Ga", 0.5, 0.5, 0.3752], ["Ga", 0.6667, 0.8333, 0.3752], ["Ga", 0.5, 0.0, 0.3752], ["Ga", 0.6667, 0.3333, 0.3752], ["Ga", 0.8333, 0.6667, 0.3752], ["Ga", 0.8333, 0.1667, 0.3752], ["N", 0.1667, 0.6667, 0.3616], ["N", 0.3333, 1.0, 0.3616], ["N", 0.1667, 0.1667, 0.3616], ["N", 0.3333, 0.5, 0.3616], ["N", 0.5, 0.8333, 0.3616], ["N", 0.5, 0.3333, 0.3616], ["N", 0.6667, 0.6667, 0.3616], ["N", 0.8333, 1.0, 0.3616], ["N", 0.6667, 0.1667, 0.3616], ["N", 0.8333, 0.5, 0.3616], ["N", 0.0, 0.8333, 0.3616], ["N", 1.0, 0.3333, 0.3616], ["H", 0.3333, 1.0, 0.34], ["H", 0.1667, 0.1667, 0.34], ["H", 0.3333, 0.5, 0.34], ["H", 0.5, 0.8333, 0.34], ["H", 0.6667, 0.6667, 0.34], ["H", 0.6667, 0.1667, 0.34], ["H", 0.8333, 0.5, 0.34], ["H", 0.0, 0.8333, 0.34], ["H", 1.0, 0.3333, 0.34], ["Ga", 1.0, 0.5002, 0.9978], ["Ga", 0.1728, 0.8346, 0.9976], ["Ga", 0.0015, 0.9994, 0.0005], ["Ga", 0.1678, 0.3364, 0.0017], ["Ga", 0.3333, 0.6661, 0.0024], ["Ga", 0.3321, 0.1612, 0.9979], ["Ga", 0.5055, 0.5066, 0.0032], ["Ga", 0.6692, 0.8329, 0.0032], ["Ga", 0.4982, 0.9954, 0.9953], ["Ga", 0.6722, 0.337, 0.9995], ["Ga", 0.8362, 0.6682, 0.0008], ["Ga", 0.8283, 0.164, 0.9994], ["N", 0.1661, 0.6675, 0.0138], ["N", 0.3359, 0.9992, 0.0128], ["N", 0.17, 0.1691, 0.0131], ["N", 0.3358, 0.5002, 0.0146], ["N", 0.5012, 0.8327, 0.0137], ["N", 0.5013, 0.3339, 0.0124], ["N", 0.6734, 0.6691, 0.0157], ["N", 0.8351, 0.0017, 0.0142], ["N", 0.6637, 0.166, 0.0125], ["N", 0.8361, 0.5026, 0.0133], ["N", 0.0042, 0.8328, 0.0128], ["N", 0.9968, 0.3313, 0.0136], ["Ga", 0.1656, 0.6672, 0.0548], ["Ga", 0.334, 0.9995, 0.054], ["Ga", 0.1679, 0.1671, 0.0547], ["Ga", 0.3332, 0.5, 0.0559], ["Ga", 0.4998, 0.8345, 0.055], ["Ga", 0.4998, 0.332, 0.0545], ["Ga", 0.6682, 0.6673, 0.0564], ["Ga", 0.8343, 0.0013, 0.0553], ["Ga", 0.6655, 0.1657, 0.0542], ["Ga", 0.8341, 0.5002, 0.0548], ["Ga", 0.0014, 0.8332, 0.0547], ["Ga", 0.9987, 0.3331, 0.0548], ["N", 0.0, 0.5, 0.0687], ["N", 0.1667, 0.8333, 0.0687], ["N", 0.0, 0.0, 0.0687], ["N", 0.1667, 0.3333, 0.0687], ["N", 0.3333, 0.6667, 0.0687], ["N", 0.3333, 0.1667, 0.0687], ["N", 0.5, 0.5, 0.0687], ["N", 0.6667, 0.8333, 0.0687], ["N", 0.5, 0.0, 0.0687], ["N", 0.6667, 0.3333, 0.0687], ["N", 0.8333, 0.6667, 0.0687], ["N", 0.8333, 0.1667, 0.0687], ["Ga", 0.0, 0.5, 0.1103], ["Ga", 0.1667, 0.8333, 0.1103], ["Ga", 0.0, 0.0, 0.1103], ["Ga", 0.1667, 0.3333, 0.1103], ["Ga", 0.3333, 0.6667, 0.1103], ["Ga", 0.3333, 0.1667, 0.1103], ["Ga", 0.5, 0.5, 0.1103], ["Ga", 0.6667, 0.8333, 0.1103], ["Ga", 0.5, 0.0, 0.1103], ["Ga", 0.6667, 0.3333, 0.1103], ["Ga", 0.8333, 0.6667, 0.1103], ["Ga", 0.8333, 0.1667, 0.1103], ["N", 0.1667, 0.6667, 0.1239], ["N", 0.3333, 1.0, 0.1239], ["N", 0.1667, 0.1667, 0.1239], ["N", 0.3333, 0.5, 0.1239], ["N", 0.5, 0.8333, 0.1239], ["N", 0.5, 0.3333, 0.1239], ["N", 0.6667, 0.6667, 0.1239], ["N", 0.8333, 1.0, 0.1239], ["N", 0.6667, 0.1667, 0.1239], ["N", 0.8333, 0.5, 0.1239], ["N", 0.0, 0.8333, 0.1239], ["N", 1.0, 0.3333, 0.1239], ["Ga", 0.1667, 0.6667, 0.1655], ["Ga", 0.3333, 1.0, 0.1655], ["Ga", 0.1667, 0.1667, 0.1655], ["Ga", 0.3333, 0.5, 0.1655], ["Ga", 0.5, 0.8333, 0.1655], ["Ga", 0.5, 0.3333, 0.1655], ["Ga", 0.6667, 0.6667, 0.1655], ["Ga", 0.8333, 1.0, 0.1655], ["Ga", 0.6667, 0.1667, 0.1655], ["Ga", 0.8333, 0.5, 0.1655], ["Ga", 0.0, 0.8333, 0.1655], ["Ga", 1.0, 0.3333, 0.1655], ["N", 0.0, 0.5, 0.1791], ["N", 0.1667, 0.8333, 0.1791], ["N", 0.0, 0.0, 0.1791], ["N", 0.1667, 0.3333, 0.1791], ["N", 0.3333, 0.6667, 0.1791], ["N", 0.3333, 0.1667, 0.1791], ["N", 0.5, 0.5, 0.1791], ["N", 0.6667, 0.8333, 0.1791], ["N", 0.5, 0.0, 0.1791], ["N", 0.6667, 0.3333, 0.1791], ["N", 0.8333, 0.6667, 0.1791], ["N", 0.8333, 0.1667, 0.1791], ["Ga", 0.0, 0.5, 0.2206], ["Ga", 0.1667, 0.8333, 0.2206], ["Ga", 0.0, 0.0, 0.2206], ["Ga", 0.1667, 0.3333, 0.2206], ["Ga", 0.3333, 0.6667, 0.2206], ["Ga", 0.3333, 0.1667, 0.2206], ["Ga", 0.5, 0.5, 0.2206], ["Ga", 0.6667, 0.8333, 0.2206], ["Ga", 0.5, 0.0, 0.2206], ["Ga", 0.6667, 0.3333, 0.2206], ["Ga", 0.8333, 0.6667, 0.2206], ["Ga", 0.8333, 0.1667, 0.2206], ["N", 0.1667, 0.6667, 0.2342], ["N", 0.3333, 1.0, 0.2342], ["N", 0.1667, 0.1667, 0.2342], ["N", 0.3333, 0.5, 0.2342], ["N", 0.5, 0.8333, 0.2342], ["N", 0.5, 0.3333, 0.2342], ["N", 0.6667, 0.6667, 0.2342], ["N", 0.8333, 1.0, 0.2342], ["N", 0.6667, 0.1667, 0.2342], ["N", 0.8333, 0.5, 0.2342], ["N", 0.0, 0.8333, 0.2342], ["N", 1.0, 0.3333, 0.2342], ["H", 0.3333, 1.0, 0.2559], ["H", 0.1667, 0.1667, 0.2559], ["H", 0.3333, 0.5, 0.2559], ["H", 0.5, 0.8333, 0.2559], ["H", 0.6667, 0.6667, 0.2559], ["H", 0.6667, 0.1667, 0.2559], ["H", 0.8333, 0.5, 0.2559], ["H", 0.0, 0.8333, 0.2559], ["H", 1.0, 0.3333, 0.2559], ["O", 0.8225, 0.1627, 0.6346], ["Mg", 0.6516, 0.1497, 0.6505], ["Mg", 0.4394, 0.312, 0.8347], ["O", 0.901, 0.6871, 0.7939], ["Mg", 0.4817, 0.8189, 0.6583], ["O", 0.3381, 0.6386, 0.6343], ["O", 0.5606, 0.157, 0.9061], ["Si", 0.044, 0.8253, 0.8057], ["O", 0.3462, 0.8909, 0.8359], ["O", 0.0225, 0.1744, 0.9114], ["O", 0.4777, 0.6095, 0.7444], ["O", 0.5967, 0.0794, 0.8466], ["O", 0.3235, 0.138, 0.8893], ["Mg", 0.6994, 0.1015, 0.7686], ["Mg", 0.1212, 0.0455, 0.8327], ["N", 0.35, 0.1707, 0.6382], ["Mg", 0.9599, 0.5029, 0.8654], ["O", 0.3391, 0.8663, 0.9023], ["Mg", 0.6079, 0.6809, 0.8323], ["Mg", 0.6654, 0.9467, 0.9411], ["Si", 0.8459, 0.5154, 0.649], ["O", 0.8244, 0.6747, 0.9584], ["Mg", 0.9341, 0.6876, 0.7154], ["Si", 0.6479, 0.7763, 0.8877], ["O", 0.1599, 0.6337, 0.8585], ["O", 0.6764, 0.8079, 0.964], ["O", 0.3043, 0.637, 0.9635], ["N", 0.6536, 0.2234, 0.7388], ["Mg", 0.6287, 0.6357, 0.7205], ["O", 0.5232, 0.3773, 0.912], ["Mg", 0.4981, 0.1956, 0.7745], ["N", 0.0115, 0.5043, 0.958], ["O", 0.5171, 0.018, 0.7899], ["O", 0.4821, 0.5057, 0.6367], ["N", 0.279, 0.7102, 0.6862], ["O", 0.6953, 0.9431, 0.7507], ["O", 0.0384, 0.0467, 0.736], ["Mg", 0.2642, 0.5122, 0.7694], ["Mg", 0.8437, 0.8467, 0.7761], ["Mg", 0.9963, 0.1645, 0.9501], ["Si", 0.1319, 0.2769, 0.845], ["Mg", 0.2159, 0.8306, 0.8693], ["O", 0.0609, 0.838, 0.8417], ["Mg", 0.9879, 0.3258, 0.6504], ["O", 0.4887, 0.9801, 0.6354], ["Mg", 0.1979, 0.0429, 0.7141], ["Mg", 0.6648, 0.5266, 0.8884], ["O", 0.6335, 0.4108, 0.7716], ["O", 0.9172, 0.5833, 0.6792], ["N", 0.0447, 0.9693, 0.7944], ["Si", 0.9513, 0.3725, 0.8077], ["O", 0.75, 0.7548, 0.8631], ["Mg", 0.5041, 0.3514, 0.9511], ["Mg", 0.1707, 0.6633, 0.6499], ["Mg", 0.1806, 0.1717, 0.6542], ["Si", 0.6731, 0.6735, 0.9485], ["N", 0.6603, 0.6771, 0.9139], ["O", 0.6189, 0.0529, 0.6882], ["O", 0.0123, 0.8805, 0.6948], ["O", 0.5456, 0.5334, 0.964], ["O", 0.1534, 0.3569, 0.962], ["Mg", 0.0189, 0.8561, 0.9428], ["Mg", 0.5482, 0.7785, 0.7699], ["O", 0.9796, 0.5009, 0.6339], ["O", 0.4994, 0.6939, 0.8684], ["Si", 0.7065, 0.399, 0.7407], ["Mg", 0.1477, 0.3301, 0.7033], ["Mg", 0.4846, 0.0756, 0.7184], ["O", 0.1647, 0.7968, 0.7919], ["O", 0.8361, 0.9803, 0.6953], ["O", 0.8187, 0.6476, 0.6365], ["N", 0.1768, 0.3496, 0.6357], ["Mg", 0.6581, 0.1794, 0.9439], ["Si", 0.9232, 0.9318, 0.7149], ["O", 0.6844, 0.3547, 0.9594], ["O", 0.3182, 0.3517, 0.7667], ["O", 0.3096, 0.9716, 0.6948], ["N", 0.883, 0.5034, 0.7381], ["Si", 0.3236, 0.4886, 0.6476], ["Si", 0.1595, 0.5034, 0.95], ["Mg", 0.5265, 0.9746, 0.8845], ["Mg", 0.2191, 0.6738, 0.8172], ["Mg", 0.9246, 0.7683, 0.8768], ["O", 0.5774, 0.729, 0.6892], ["Mg", 0.3427, 0.8566, 0.773], ["O", 0.0377, 0.1174, 0.8597], ["O", 0.8091, 0.1379, 0.9595], ["Mg", 0.1782, 0.1395, 0.7705], ["O", 0.004, 0.0025, 0.962], ["Mg", 0.6476, 0.9137, 0.7109], ["O", 0.4056, 0.8755, 0.7329], ["Mg", 0.0219, 0.6319, 0.7692], ["N", 0.1579, 0.8208, 0.636], ["O", 0.2088, 0.3973, 0.8684], ["O", 0.0607, 0.8966, 0.9027], ["N", 0.849, 0.4145, 0.8277], ["N", 0.6939, 0.3617, 0.6415], ["Mg", 0.324, 0.9877, 0.6516], ["O", 0.6078, 0.4432, 0.7184], ["O", 0.4323, 0.1543, 0.8153], ["Si", 0.4727, 0.0335, 0.8234], ["O", 0.2473, 0.2229, 0.697], ["O", 0.8848, 0.3005, 0.882], ["Mg", 0.5044, 0.3425, 0.6522], ["Si", 0.4894, 0.2438, 0.8928], ["Mg", 0.7797, 0.2157, 0.7068], ["O", 0.1291, 0.7486, 0.7285], ["O", 0.659, 0.7296, 0.7927], ["O", 0.1954, 0.5283, 0.9163], ["Mg", 0.2983, 0.6, 0.8789], ["O", 0.3284, 0.4803, 0.6813], ["Mg", 0.3913, 0.3208, 0.7295], ["O", 0.567, 0.4938, 0.821], ["Mg", 0.5206, 0.5108, 0.7804], ["O", 0.3528, 0.1699, 0.9591], ["Mg", 0.6485, 0.6816, 0.6535], ["O", 0.1737, 0.4799, 0.7314], ["O", 0.8625, 0.572, 0.8931], ["Mg", 0.0675, 0.3543, 0.8982], ["N", 0.0839, 0.5039, 0.7889], ["O", 0.0202, 0.2949, 0.8268], ["Mg", 0.0054, 0.8398, 0.6532], ["Mg", 0.833, 0.0061, 0.6535], ["O", 0.3462, 0.1284, 0.7453], ["O", 0.6589, 0.8416, 0.6356], ["Mg", 0.7251, 0.2701, 0.8566], ["O", 0.1847, 0.8497, 0.9578], ["O", 0.8237, 0.7793, 0.732], ["Mg", 0.8586, 0.5172, 0.937], ["N", 0.501, 0.9797, 0.9554], ["N", 0.9991, 0.006, 0.6383], ["Mg", 0.3451, 0.0234, 0.9329], ["Mg", 0.3241, 0.7933, 0.9408], ["Mg", 0.1294, 0.0943, 0.8965], ["O", 0.3677, 0.7049, 0.7881], ["Mg", 0.0476, 0.5271, 0.7055], ["Mg", 0.7479, 0.5021, 0.8081], ["N", 0.9687, 0.325, 0.6919], ["O", 0.8671, 0.2519, 0.7824], ["Si", 0.2739, 0.8191, 0.7097], ["N", 0.684, 0.9391, 0.8975], ["Mg", 0.3635, 0.6158, 0.711], ["Mg", 0.8663, 0.1038, 0.8838], ["O", 0.2435, 0.2506, 0.8274], ["O", 0.576, 0.3263, 0.8642], ["Mg", 0.9838, 0.3848, 0.7529]]}, "definitions": "The barrier for holes is the channel's valence edge less the insulator's, and that for electrons is the insulator's conduction edge less the channel's. By our own rule, the glass's valence edge passes over one filled level for every 20 anions, which in oxides usually puts it 0.2 to 0.7 eV under the highest, and with nitrogen can put it further. Its conduction edge passes over up to as many empty levels that are spread over fewer than ten atoms.", "run_times": ["r²SCAN and HSE06 on the channel's crystal (4 atoms): 11 s on 16 vCPUs (Intel Xeon).", "melt, quench and vibrations of the glass with PET-MAD, 6 runs (134 atoms): 1,095 to 1,670 s each on 4 vCPUs (Intel Xeon).", "r²SCAN relaxation of the glass in the DFT code, 6 runs (134 atoms): 159 to 777 s each on 16 vCPUs (AMD EPYC, Intel Xeon).", "levels of the glass in the DFT code, once with HSE06 and twice with dielectric-dependent PBE0, 6 runs (134 atoms): 255 to 763 s each on 16 vCPUs (AMD EPYC, Intel Xeon).", "melt and quench of the insulator on the channel with PET-MAD, 10 runs (314 atoms): 781 to 4,268 s each on 16 vCPUs (AMD EPYC, Intel Xeon).", "r²SCAN relaxation of the stack in the DFT code, 10 runs (404 atoms): 307 to 988 s each on 16 vCPUs (AMD EPYC, Intel Xeon)."]}